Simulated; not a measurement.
{"formula": "YCo2RuC", "space_group": "P4/mmm", "property": "optical response and colour of a metal", "method": {"name": "r²SCAN", "program": "dft", "known_error": "In our tests on 21 metals, its reflectance near 633 nm missed the measured one by 4 percentage points in the median, but by 19 to 28 in copper, TiN and AuAl₂, and in an earlier test by 38 in VN."}, "notes": ["The spectrum is that of independent particles, without local fields or spin–orbit coupling. The free electrons' damping isn't calculated, but taken as 0.1 eV. The transitions between bands are smeared by 0.1 eV, and their lifetimes, which would smooth peaks and dips, are left out.", "A reflectance is a flat surface's at normal incidence, and the colour is that of its mirror reflection in daylight. They and ε are means over polarisations. The film is free-standing and has that mean ε, and the sunlight is AM1.5G. The sphere is far smaller than the wavelength, and a value for a range is a mean over photon energy.", "These are the figures of the magnetic order that is given, and can change much with that order. The plasma energy and colour can be far off if the moments are false.", "The lowest plasmon is taken as the first energy at which ε₁ rises through zero with an ε₂ under 2, or under 5 if that zero is sharp. The strongest peak of energy loss can lie far higher. Over 8 eV ε₁ often grazes zero, so the plasmon can be many eV wide, and another zero could have counted. Its energy hasn't been tested against measurement.", "The remaining notes are on the crystal's structure and ground state.", "r²SCAN puts the magnetic metals Cr, Fe and Co too low in energy beside many of their compounds, so one that has been made can seem unstable, most of all where that element is among its competing phases.", "r²SCAN can give a metal moments that are too large, or that the real one lacks, and can choose the wrong order."], "structure": {"cell": {"a": 3.961, "c": 4.095}, "sites": [["Y", "1a", 0, 0, 0], ["Co", "2e", 0, 0.5, 0.5], ["Ru", "1c", 0.5, 0.5, 0], ["C", "1d", 0.5, 0.5, 0.5]], "relaxed_in": "r²SCAN", "starting_structure": "a calculated one from the Alexandria database"}, "values": {"unscreened_plasma_energy_of_free_electrons_eV": 2.92, "least_unscreened_plasma_energy_over_polarisations_eV": 2.7, "polarisation_of_plasmon_and_onset": "across c", "lowest_plasmon_eV": 12.59, "interband_onset_eV": null, "reflectance_percent": {"450 nm": 47, "550 nm": 48, "633 nm": 53, "650 nm": 53}, "permittivity_at_633_nm": {"ε1": 5.3, "ε2": 22}, "interband_ε2": {"0.5 eV": 32, "0.75 eV": 23, "1 eV": 23, "1.25 eV": 25, "1.5 eV": 24, "2 eV": 21, "3 eV": 15, "5 eV": 10}, "colour_CIELAB": {"L*": 75, "a*": 3, "b*": 2, "C*": 4}, "sunlight_absorbed_by_an_opaque_piece_percent": 49, "daylight_through_a_10_nm_film_percent": 24, "width_of_hyperbolic_range_eV": 0.0, "absorption_of_a_small_sphere_in_water_um2_per_um3": {"400 to 700 nm": 12, "700 to 1350 nm": 4.1}, "mean_interband_ε2_from_800_to_2500_nm": 25}, "ground_state": {"method": "r²SCAN", "program": "dft", "energy_above_hull_meV_per_atom": 146, "magnetic_order": "antiferromagnetic"}, "notes_on_the_results": {"notes": ["The free electrons' plasma energy is 2.92 eV (3.0 across c and 2.7 along c). The plasmon is given for light polarised across c, where the crystal conducts best. That polarisation's ε₁ first rises through zero at 0.71 eV, but with an ε₂ of 20 that is too damped to count as a plasmon. The lowest zero that is sharp, or has little loss, is the plasmon at 12.59 eV.", "For light polarised across c, the ε₂ of the transitions between bands is already over 1 at 0.3 eV, the lowest energy that is looked at, so no onset is given. A clear window, in which it stays under 1 just above the plasmon, is looked for only where the plasmon lies under 5 eV.", "At 633 nm, by axis, ε is 8.3 + 22i across c and −0.74 + 23i along c. Depending on the polarisation, it reflects 51% across c and 56% along c, a contrast of 6 points by the unrounded values.", "The absorption of a small sphere of it in water has no strong, clear peak between 0.5 and 5 eV, but rises to 49 μm² per μm³ by 5 eV. The sphere's plasmon needs ε₁ near −3.5 and a small ε₂.", "From 3.74 eV to 4.83 eV, ε₁ is negative for one polarisation and positive for another, and that is the widest of several such stretches. But to count as hyperbolic it has to be larger in size than ε₂ in both, and no such range is 0.05 eV wide. Within that stretch it comes nearest at 4.32 eV, where ε is 1.8 + 11i across c and −3.9 + 13i along c."]}, "run_times": {"this_property": ["r²SCAN single point with independent-particle optics (10 atoms, 648 k-points, 324-point k-mesh for the optics, 148 bands, k·p interpolation between the k-points, spin-polarised): 4.2 min on 4 vCPUs (Intel Xeon)."]}}